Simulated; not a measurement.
{"formula": "TlCaSbI6", "space_group": "P312", "property": "relaxed structure and formation energy", "method": {"name": "r²SCAN+rVV10", "program": "our DFT code"}, "notes": ["A learned potential took the relaxation's first steps, and DFT finished it. No distortion of lower symmetry was looked for, except any that an order of spins or orbitals brings, so the crystal may be unstable against one.", "The values with spin–orbit coupling rest on a further run, with no atom moved. All the others leave it out. In our tests on six compounds, our DFT code and VASP differed by 0.01 eV per atom on average in the coupling's effect on the formation energy.", "The hull is built from a list of measured and predicted phases of these elements, in the same method. Most of those were relaxed by a learned potential and then loosely by DFT, which in a few left the potential's cell as it was.", "Without spin–orbit coupling, which lowers free atoms of Tl, Pb, Bi and Po, the cohesive energy is too high.", "Our list of phases has no other structure of this formula, so none was compared.", "Without spin–orbit coupling, the gap in r²SCAN+rVV10 of a halide of Tl or Pb is typically about 10% too narrow.", "With spin–orbit coupling a gap in r²SCAN+rVV10 is usually too narrow, so it needn't be nearer the real one than the gap without."], "structure": {"cell": {"a": 7.833, "c": 7.374}, "sites": [["Tl", "1a", 0, 0, 0], ["Ca", "1d", "1/3", "2/3", 0.5], ["Sb", "1f", "2/3", "1/3", 0.5], ["I", "6l", 0.3669, 0.0083, 0.7414]], "relaxed_in": "r²SCAN+rVV10", "before_relaxation": {"source": "a calculated one from the Alexandria database", "space_group": "P312", "cell": {"a": 7.948, "c": 7.695}, "sites": [["Tl", "1a", 0, 0, 0], ["Ca", "1d", "1/3", "2/3", 0.5], ["Sb", "1f", "2/3", "1/3", 0.5], ["I", "6l", 0.3665, 0.0091, 0.7312]]}}, "values": {"formation_energy_eV_per_atom": -0.909, "energy_above_hull_meV_per_atom": 38, "cohesive_energy_eV_per_atom": 2.7, "band_gap_eV": 2.17, "gap_is_direct": false, "least_direct_gap_eV": 2.45, "density_g_per_cm3": 4.78, "volume_Å3_per_atom": 43.54, "magnetic_order": "none", "formation_energy_with_spin_orbit_eV_per_atom": -0.876, "band_gap_with_spin_orbit_eV": 1.75, "least_direct_gap_with_spin_orbit_eV": 2.02, "dimensions_of_bonding": 3, "is_polar": false, "nearest_neighbours_Å": {"Sb–I": 3.03, "Ca–I": 3.11, "Tl–I": 3.42}, "neighbours": {"Tl": "6 I at 3.42 Å [TlI₆ octahedron]", "Ca": "6 I at 3.11 Å [CaI₆ octahedron, angles 84 to 96°]", "Sb": "6 I at 3.03 Å [SbI₆ octahedron, angles 87 to 96°]", "I": "1 Sb at 3.03 Å, 1 Ca at 3.11 Å and 1 Tl at 3.42 Å"}, "lowest_mixture_of_other_formulas": [{"formula": "Tl3Sb2I9", "space_group": "P2_1/c", "share_of_atoms": 0.518, "formation_energy_eV_per_atom": -0.533, "structure_is_by_analogy": true}, {"formula": "CaI2", "space_group": "P-3m1", "share_of_atoms": 0.333, "formation_energy_eV_per_atom": -1.849, "structure_is_from": "the Materials Project"}, {"formula": "SbI3", "space_group": "R-3", "share_of_atoms": 0.148, "formation_energy_eV_per_atom": -0.367, "structure_is_from": "the Materials Project"}], "energy_above_that_mixture_meV_per_atom": 38}, "notes_on_the_results": {"notes": ["Through its 6 I, Tl shares corners with 6 Ca and 6 Sb. Through its 6 I, Ca shares edges with 3 Sb, and corners with 6 Tl. Through its 6 I, Sb shares edges with 3 Ca, and corners with 6 Tl.", "The formation energy is relative to hcp Tl, fcc Ca, rhombohedral Sb and solid I₂.", "No moments survive from a start with parallel spins.", "The band gap is indirect, from Γ to a point near k = (0.1, 0.1, 0.38). The least direct gap lies at a point near k = (0.08, 0.08, 0.33). Here k is in the reciprocal axes of the conventional cell."], "on_the_method": {"known_error": "On compounds with a large volume per atom in our tests, it missed measured formation enthalpies by 0.06 eV per atom and volumes by 1.7% on average. Its competing phases and elements may have used any of our builds. Put on one zero, their energies agreed within 0.13 meV per atom in nine of ten, but about one magnetic run in fifty ended in another state."}}, "run_times": {"relaxation_and_ground_state": ["The learned potential PET-MAD, first guess at the structure, which DFT may not use (9 atoms): 12 s on 4 vCPUs (Intel Xeon).", "Our DFT code, r²SCAN+rVV10 single point, 2 runs (9 atoms, 3×3×3 k-mesh): 12 s and 25 s (spin-polarised) on 4 vCPUs (Intel Xeon).", "Our DFT code, r²SCAN+rVV10 relaxation (9 atoms, 3×3×3 k-mesh, 7 steps): 29 s on 4 vCPUs (Intel Xeon).", "Our DFT code, r²SCAN+rVV10 relaxation (9 atoms, 5×5×5 k-mesh, 2 steps): 7 s on 16 vCPUs (AMD EPYC).", "Our DFT code, r²SCAN+rVV10 single point with band energies, 3 runs (9 atoms, 3×3×3 k-mesh): from 19 s (bands at 12 k-points) to 34 s (bands at 39 k-points) on 4 vCPUs (Intel Xeon), summing to 73 s.", "Our DFT code, r²SCAN+rVV10+SOC single point with band energies, 2 runs (9 atoms, 3×3×3 k-mesh): 8 s (with a search for the band edges over many further k-points) and 14 s (bands at 11 k-points) on 16 vCPUs.", "Together these used 18 vCPU-minutes."]}}